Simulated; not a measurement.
{"formula": "TaTeBr9", "space_group": "P2_1/m", "property": "effective masses", "method": {"name": "r²SCAN+rVV10 without spin–orbit coupling or phonons, as the bare bands' conductivity masses, averaged over each edge's carriers at 300 K", "program": "The DFT code and BoltzTraP2 26.3.1", "known_error": "We have no test on crystals of molecules, whose masses depend strongly on the functional, and whose real carriers often hop as small polarons."}, "notes": ["A carrier's mass is the harmonic mean over directions.", "The distance to the next band is the least at one k-point, among the states within 0.1 eV of the edge.", "Spin–orbit coupling on its heavy atoms can change the masses markedly.", "Coordinates of k are in the reciprocal axes of the conventional cell.", "The remaining notes are on the crystal's structure and ground state.", "In a crystal of molecules, the gap in r²SCAN+rVV10 was typically 35 to 45% narrower than by G₀W₀ in our tests."], "structure": {"cell": {"a": 6.578, "b": 11.352, "c": 9.908, "beta": 103.42}, "sites": [["Ta", "2e", 0.1385, 0.25, 0.138], ["Te", "2e", 0.2603, 0.25, 0.5409], ["Br", "2e", 0.5026, 0.25, 0.3155], ["Br", "2e", 0.7797, 0.25, 0.0008], ["Br", "2e", 0.9627, 0.25, 0.6617], ["Br", "4f", 0.0347, 0.0947, 0.3066], ["Br", "4f", 0.2582, 0.0905, 0.0113], ["Br", "4f", 0.4655, 0.0833, 0.6766]], "relaxed_in": "r²SCAN+rVV10", "starting_structure": "a calculated one from the Materials Project"}, "values": {"electron_mass_mₑ": 2.0, "electron_masses_by_direction_mₑ": {"at 10° from [101]": 1.1, "at 13° from [10−1]": 2.5, "along b": 5.5}, "electron_density_of_states_mass_mₑ": 2.9, "effective_density_of_conduction_states_at_300_K_per_cm3": 1.3e+20, "conduction_bottom_at": "near k = (0.5, 0.3, 0)", "distance_to_the_next_conduction_band_eV": 0.0, "hole_mass_mₑ": 2.8, "hole_masses_by_direction_mₑ": {"at 13° from c": 1.8, "at 13° from the normal to the bc plane": 3.4, "along b": 4.5}, "hole_density_of_states_mass_mₑ": 4.7, "effective_density_of_valence_states_at_300_K_per_cm3": 2.5e+20, "valence_top_at": "zone-boundary point k = (0, 0, 0.5)", "distance_to_the_next_valence_band_eV": 0.0}, "ground_state": {"method": "r²SCAN+rVV10", "program": "dft", "energy_above_hull_meV_per_atom": 5, "magnetic_order": "none"}, "run_times": {"this_property": ["r²SCAN+rVV10 single point with band energies, 5 runs (22 atoms, 12 k-points): from 11 s (bands at 30 k-points) to 63 s (bands at 320 k-points) on 16 vCPUs (AMD EPYC), summing to 3.3 min.", "r²SCAN+rVV10 single point with band energies (22 atoms, 12 k-points, bands at 2 k-points): 15 s on 4 vCPUs (AMD EPYC).", "BoltzTraP2, band interpolation and Boltzmann transport (22 atoms, 16 bands, 462 irreducible k-points): 4 s on 4 vCPUs (AMD EPYC).", "Together these used 55 vCPU-minutes."]}}